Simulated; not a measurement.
{"material": "amorphous Hf₀.₉Si₀.₁O₂ on monolayer MoSe₂", "family": "amorphous insulators on monolayer channels", "design": {"channel": "MoSe2", "host": "Hf", "guest": "Si", "share": 0.1, "nitrogen": 0}, "what": "one cell of amorphous Hf₀.₉Si₀.₁O₂", "formula": "Hf30O66Si3", "method": "Quenched from the melt with the learned potential PET-MAD, which also gave the vibrations, and relaxed with its cell in r²SCAN (our DFT code). The gap with vibrations is from one snapshot, so its difference from the gap at rest is noisy. A gap is at Γ. It passes over one filled level for every 20 anions, and up to as many empty ones that are spread over fewer than ten atoms. The optical permittivity is from r²SCAN in VASP.", "check_against_measurements": {"summary": "This method failed its check, against 20 barriers for holes by photoemission on MoS₂ and WS₂ of one or more layers. A change of insulator was 1.31 eV off (root mean square), where 0.5 was allowed and predicting no change gives 1.28. The values were 1.0 eV off, and the worst, one each of TiO₂ and ZnO, 2.5 eV. Three changes of channel on silica were 0.95 eV off, against 0.57. Six conduction edges by internal photoemission were from 0.4 eV too low to 1.4 eV too high. These figures are from before hydrogen was tethered to the anions in the melt. The channel's gap, which the barrier for electrons subtracts, is unchecked, as are the density, the permittivity and the bonds.", "properties": {}}, "caveats": ["By our own rule, a cell is partly crystallised if its cations' strongest Bragg peak is over half a perfect crystal's. Glassy ones have 0.15 to 0.4 of it, and some lie between.", "The hybrid's gaps of these glasses can miss those of real films by about 2 eV either way. Silica's is 9.9 eV against a measured 8.9 (Afanas'ev and Stesmans, 2000)."], "quench_ps": 14.4, "partly_crystallised": false, "density_g_cm3": 8.299, "optical_permittivity_zz": 3.872, "gap_ev": {"r2scan": 4.835, "hse06": 5.927, "dielectric_dependent_pbe0": 6.763, "dielectric_dependent_pbe0_with_vibrations": 6.502}, "cations": {"Hf": {"anions_around": 6.333, "median_bond_angstrom": 2.093}, "Si": {"anions_around": 4.0, "median_bond_angstrom": 1.634}}, "largest_force_left_ev_angstrom": 0.038, "structure_from_learned_potential": {"lattice_angstrom": [[10.915, 0.0, 0.0], [0.0, 10.915, 0.0], [0.0, 0.0, 10.915]], "sites_fractional": [["O", 0.4997, 0.9457, 0.5412], ["Hf", 0.0821, 0.3927, 0.5691], ["Hf", 0.0331, 0.0891, 0.3128], ["Hf", 0.8272, 0.2464, 0.6184], ["O", 0.5902, 0.0778, 0.3063], ["O", 0.9793, 0.5313, 0.3031], ["O", 0.3958, 0.8636, 0.3121], ["Hf", 0.8648, 0.8499, 0.1755], ["Hf", 0.1646, 0.3381, 0.0149], ["Si", 0.6403, 0.4106, 0.7963], ["O", 0.6606, 0.1862, 0.0397], ["O", 0.9119, 0.2169, 0.2426], ["Hf", 0.4085, 0.0414, 0.2605], ["Hf", 0.7405, 0.1268, 0.2068], ["O", 0.1479, 0.0551, 0.7047], ["O", 0.83, 0.8841, 0.873], ["O", 0.9757, 0.7331, 0.1026], ["O", 0.9079, 0.3642, 0.4833], ["Hf", 0.6466, 0.6775, 0.6464], ["O", 0.0779, 0.8307, 0.6951], ["Hf", 0.9925, 0.6478, 0.6977], ["Hf", 0.3493, 0.3225, 0.7723], ["O", 0.0876, 0.9678, 0.9014], ["O", 0.3003, 0.8864, 0.7941], ["O", 0.8405, 0.0008, 0.3066], ["O", 0.9448, 0.7752, 0.533], ["O", 0.3855, 0.1607, 0.4239], ["O", 0.9004, 0.6455, 0.873], ["O", 0.1428, 0.7475, 0.3395], ["Hf", 0.85, 0.3951, 0.2761], ["O", 0.0281, 0.9759, 0.4537], ["O", 0.0108, 0.2417, 0.6611], ["Hf", 0.1838, 0.9904, 0.0754], ["O", 0.7183, 0.835, 0.5903], ["O", 0.5361, 0.3105, 0.8389], ["O", 0.1482, 0.1566, 0.0138], ["O", 0.5894, 0.0032, 0.8291], ["Hf", 0.1061, 0.6672, 0.0055], ["O", 0.0583, 0.4893, 0.9925], ["O", 0.8193, 0.6027, 0.6176], ["O", 0.647, 0.2741, 0.5648], ["O", 0.5406, 0.4736, 0.1323], ["Hf", 0.8781, 0.6224, 0.4373], ["O", 0.2652, 0.944, 0.514], ["O", 0.1549, 0.6683, 0.827], ["O", 0.23, 0.6048, 0.1318], ["Hf", 0.0396, 0.1601, 0.8312], ["O", 0.745, 0.7336, 0.0492], ["O", 0.461, 0.3939, 0.3752], ["Hf", 0.8343, 0.9194, 0.4819], ["O", 0.1853, 0.3684, 0.1968], ["O", 0.3627, 0.6303, 0.3186], ["Hf", 0.5155, 0.312, 0.0501], ["O", 0.7798, 0.3592, 0.7746], ["O", 0.4238, 0.6825, 0.96], ["O", 0.1386, 0.2115, 0.4251], ["O", 0.2121, 0.4429, 0.4236], ["O", 0.5413, 0.6986, 0.1799], ["O", 0.5536, 0.6642, 0.4743], ["Hf", 0.7401, 0.0447, 0.9087], ["O", 0.8551, 0.1263, 0.7966], ["O", 0.375, 0.9627, 0.1007], ["O", 0.6677, 0.7019, 0.8395], ["O", 0.8223, 0.7709, 0.3361], ["O", 0.4798, 0.7652, 0.6912], ["Hf", 0.3602, 0.7498, 0.1576], ["Hf", 0.2852, 0.302, 0.3306], ["Hf", 0.333, 0.6762, 0.7734], ["Si", 0.1565, 0.9238, 0.7773], ["O", 0.2759, 0.715, 0.5834], ["Hf", 0.884, 0.4407, 0.9313], ["O", 0.814, 0.0882, 0.5399], ["O", 0.2166, 0.8113, 0.0466], ["Hf", 0.539, 0.557, 0.3164], ["O", 0.0262, 0.9641, 0.1712], ["Hf", 0.2474, 0.1247, 0.5615], ["O", 0.7699, 0.9854, 0.0847], ["Hf", 0.5877, 0.6255, 0.0149], ["O", 0.2544, 0.309, 0.6087], ["O", 0.3466, 0.5014, 0.7553], ["Hf", 0.563, 0.2431, 0.4155], ["O", 0.6716, 0.4751, 0.9312], ["O", 0.4245, 0.2286, 0.189], ["O", 0.0206, 0.4731, 0.7278], ["O", 0.688, 0.2921, 0.2878], ["O", 0.7312, 0.5279, 0.3523], ["O", 0.0537, 0.5845, 0.5268], ["Hf", 0.4161, 0.793, 0.4861], ["O", 0.2183, 0.0815, 0.2476], ["O", 0.8338, 0.4358, 0.1036], ["O", 0.3498, 0.3445, 0.974], ["Hf", 0.4606, 0.9645, 0.7145], ["Hf", 0.1282, 0.8192, 0.5037], ["Hf", 0.1656, 0.572, 0.3038], ["O", 0.1799, 0.2896, 0.8301], ["O", 0.5929, 0.5043, 0.6964], ["O", 0.3836, 0.1329, 0.6968], ["O", 0.9684, 0.2837, 0.9495], ["Si", 0.7929, 0.748, 0.9065]]}, "structure_after_r2scan": {"lattice_angstrom": [[10.849, -0.113, -0.052], [-0.113, 11.191, -0.019], [-0.052, -0.019, 10.705]], "sites_fractional": [["O", 0.5061, 0.9334, 0.5201], ["Hf", 0.077, 0.3919, 0.5752], ["Hf", 0.0273, 0.0885, 0.3116], ["Hf", 0.8271, 0.2374, 0.62], ["O", 0.5865, 0.0828, 0.3089], ["O", 0.9779, 0.5297, 0.3003], ["O", 0.3923, 0.8602, 0.2972], ["Hf", 0.8625, 0.8533, 0.1723], ["Hf", 0.161, 0.3392, 0.0168], ["Si", 0.6442, 0.4143, 0.7935], ["O", 0.6539, 0.1791, 0.0366], ["O", 0.9071, 0.2145, 0.2405], ["Hf", 0.4018, 0.0403, 0.2688], ["Hf", 0.7362, 0.1236, 0.2061], ["O", 0.1425, 0.0543, 0.7078], ["O", 0.8283, 0.887, 0.8776], ["O", 0.9771, 0.7387, 0.1042], ["O", 0.9094, 0.3537, 0.4836], ["Hf", 0.6474, 0.6779, 0.6454], ["O", 0.0785, 0.8319, 0.6969], ["Hf", 0.9945, 0.6499, 0.6943], ["Hf", 0.3514, 0.3243, 0.7732], ["O", 0.0918, 0.9671, 0.9061], ["O", 0.3023, 0.8878, 0.7914], ["O", 0.8366, 0.0005, 0.3094], ["O", 0.9522, 0.7724, 0.5284], ["O", 0.3815, 0.1655, 0.4285], ["O", 0.9033, 0.6554, 0.8711], ["O", 0.1456, 0.745, 0.3449], ["Hf", 0.8506, 0.3896, 0.2725], ["O", 0.0327, 0.9792, 0.4573], ["O", 0.0123, 0.2413, 0.6673], ["Hf", 0.187, 0.9942, 0.0779], ["O", 0.7268, 0.8316, 0.5973], ["O", 0.5381, 0.3191, 0.8416], ["O", 0.1336, 0.1593, 0.0281], ["O", 0.5848, 0.9984, 0.8118], ["Hf", 0.1061, 0.6717, 0.0086], ["O", 0.0653, 0.4948, 0.9912], ["O", 0.8188, 0.6056, 0.6126], ["O", 0.6501, 0.2644, 0.5586], ["O", 0.5449, 0.4699, 0.1276], ["Hf", 0.8777, 0.6246, 0.4301], ["O", 0.2749, 0.9502, 0.5276], ["O", 0.1573, 0.6712, 0.8267], ["O", 0.2253, 0.6049, 0.1379], ["Hf", 0.0383, 0.1562, 0.839], ["O", 0.7459, 0.7336, 0.0507], ["O", 0.4617, 0.3991, 0.3826], ["Hf", 0.8387, 0.9156, 0.4853], ["O", 0.1887, 0.3734, 0.2015], ["O", 0.3663, 0.63, 0.3257], ["Hf", 0.5134, 0.3056, 0.059], ["O", 0.7796, 0.3572, 0.7691], ["O", 0.4241, 0.677, 0.9591], ["O", 0.1339, 0.2141, 0.4218], ["O", 0.2108, 0.4461, 0.434], ["O", 0.5453, 0.6888, 0.1815], ["O", 0.5621, 0.6649, 0.4683], ["Hf", 0.7292, 0.0405, 0.9066], ["O", 0.8513, 0.1267, 0.8047], ["O", 0.3743, 0.0089, 0.0924], ["O", 0.6666, 0.7048, 0.8385], ["O", 0.8217, 0.772, 0.3339], ["O", 0.4781, 0.7635, 0.6813], ["Hf", 0.3616, 0.7339, 0.1583], ["Hf", 0.2847, 0.3092, 0.3409], ["Hf", 0.3337, 0.6737, 0.7695], ["Si", 0.1591, 0.9258, 0.7791], ["O", 0.2725, 0.7153, 0.5784], ["Hf", 0.8917, 0.4446, 0.92], ["O", 0.8207, 0.0795, 0.5471], ["O", 0.2251, 0.8149, 0.0571], ["Hf", 0.545, 0.5512, 0.3157], ["O", 0.0199, 0.9656, 0.1692], ["Hf", 0.2381, 0.1284, 0.5636], ["O", 0.757, 0.9823, 0.0862], ["Hf", 0.591, 0.6218, 0.0121], ["O", 0.2536, 0.3078, 0.6083], ["O", 0.3417, 0.5012, 0.7573], ["Hf", 0.5589, 0.2458, 0.4077], ["O", 0.6867, 0.4861, 0.9233], ["O", 0.4233, 0.2362, 0.2051], ["O", 0.0126, 0.4762, 0.735], ["O", 0.6834, 0.2929, 0.275], ["O", 0.7324, 0.5228, 0.3503], ["O", 0.0483, 0.5769, 0.5258], ["Hf", 0.4191, 0.7801, 0.4742], ["O", 0.2125, 0.0658, 0.2601], ["O", 0.8425, 0.4312, 0.099], ["O", 0.3502, 0.3405, 0.9791], ["Hf", 0.453, 0.9654, 0.6924], ["Hf", 0.1334, 0.8296, 0.5046], ["Hf", 0.1625, 0.5715, 0.315], ["O", 0.1848, 0.2795, 0.8337], ["O", 0.5938, 0.5046, 0.6915], ["O", 0.3835, 0.1339, 0.6925], ["O", 0.9735, 0.2923, 0.9431], ["Si", 0.7941, 0.7517, 0.9061]]}, "run_times": ["r²SCAN and HSE06 on the channel in our DFT code, 2 runs (3 to 12 atoms): 10 to 58 s each on 16 vCPUs (AMD EPYC).", "melt, quench and vibrations of the glass with PET-MAD, 6 runs (99 atoms): 1,576 to 2,757 s each on 4 vCPUs (AMD EPYC).", "r²SCAN relaxation of the glass in our DFT code, 6 runs (99 atoms): 158 to 299 s each on 16 vCPUs (AMD EPYC, Intel Xeon).", "levels of the glass in our DFT code, once with HSE06 and twice with dielectric-dependent PBE0, 6 runs (99 atoms): 419 to 753 s each on 16 vCPUs (AMD EPYC, Intel Xeon).", "melt and quench of the film with PET-MAD, 16 runs (132 atoms): 830 to 1,833 s each on 4 vCPUs (AMD EPYC, Intel Xeon).", "relaxation of the sheet on the film with PET-MAD and D3, 16 runs (168 atoms): 547 to 897 s each on 4 vCPUs (AMD EPYC).", "r²SCAN+rVV10 relaxation of the stack in our DFT code, 16 runs (168 atoms): 97 to 411 s each on 16 vCPUs (AMD EPYC, Intel Xeon)."]}